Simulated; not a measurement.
{"formula": "La2Ni3Si6", "space_group": "Cmmm", "property": "relaxed structure and formation energy", "method": {"name": "r²SCAN", "program": "dft", "known_error": "On alloys and other crystals with few anions or none in our tests, it missed measured formation enthalpies by 0.05 eV per atom and volumes by 1.5% on average. Its competing phases and elements may have used one too. Put on one zero, their energies agreed within 0.13 meV per atom in nine of ten, but about one magnetic run in fifty ended in another state."}, "notes": ["A learned potential took the relaxation's first steps, and DFT finished it. No distortion of lower symmetry was looked for, except any that an order of spins or orbitals brings, so the crystal may be unstable against one.", "The hull is built from a list of measured and predicted phases of these elements, in the same method. Most of those were relaxed by a learned potential and then loosely by DFT, which in a few left the potential's cell as it was.", "In our tests the cohesive energies of 22 transition metals missed by 0.4 eV per atom on average, and a compound carries its elements' errors in proportion.", "The states at the Fermi level are averaged over about 0.1 eV.", "A label such as Ni1 counts that element's sites, in the structure's order.", "The formation energy is relative to double hcp La, ferromagnetic fcc Ni and diamond Si.", "Our list of phases has no other structure of this formula, so none was compared."], "values": {"formation_energy_eV_per_atom": -0.712, "energy_above_hull_meV_per_atom": 0, "cohesive_energy_eV_per_atom": 5.24, "band_gap_eV": 0.0, "states_at_fermi_level_per_eV_per_atom": 0.27, "unenhanced_sommerfeld_coefficient_mJ_per_K2_per_mol_of_atoms": 0.64, "density_g_per_cm3": 5.68, "volume_Å3_per_atom": 16.53, "magnetic_order": "none", "dimensions_of_bonding": 3, "is_polar": false, "nearest_neighbours_Å": {"Ni–Si": 2.33, "La–Si": 3.11}, "neighbours": {"La": "10 Si (6 at 3.11, 2 at 3.14 and 2 at 3.24 Å) and 4 Ni at 3.14 Å", "Ni1": "8 Si (4 at 2.38 and 4 at 2.41 Å) [cube]", "Ni2": "5 Si (2 at 2.33 and 3 at 2.36 Å) and 4 La at 3.14 Å", "Si1": "4 Ni (2 at 2.36 and 2 at 2.38 Å), 1 Si at 2.49 Å and 2 La at 3.11 Å [4 more Si at 2.89 Å]", "Si2": "4 Ni (2 at 2.33 and 2 at 2.41 Å), 1 Si at 2.48 Å and 2 La at 3.14 Å [4 more Si at 2.89 Å]", "Si3": "1 Ni at 2.36 Å, 2 Si at 2.45 Å and 6 La (4 at 3.11 and 2 at 3.24 Å)"}, "shortest_distances_of_other_pairs_Å": {"Ni–Ni": 3.75}, "lowest_mixture_of_other_formulas": [{"formula": "LaNiSi2", "space_group": "Cmcm", "share_of_atoms": 0.727, "formation_energy_eV_per_atom": -0.832, "structure_is_from": "the Materials Project"}, {"formula": "NiSi2", "space_group": "Fm-3m", "share_of_atoms": 0.273, "formation_energy_eV_per_atom": -0.351, "structure_is_from": "the Materials Project"}], "energy_above_that_mixture_meV_per_atom": -11}, "structure": {"cell": {"a": 4.058, "b": 21.705, "c": 4.129}, "sites": [["La", "4i", 0, 0.1661, 0], ["Ni", "2a", 0, 0, 0], ["Ni", "4j", 0, 0.39, 0.5], ["Si", "4i", 0, 0.4427, 0], ["Si", "4j", 0, 0.0572, 0.5], ["Si", "4j", 0, 0.2815, 0.5]], "relaxed_in": "r²SCAN", "before_relaxation": {"source": "a guess, made by putting other elements into another crystal's structure, and relaxing or resizing it with learned potentials", "space_group": "Cmmm", "cell": {"a": 4.052, "b": 21.666, "c": 4.13}, "sites": [["La", "4i", 0, 0.1657, 0], ["Ni", "2a", 0, 0, 0], ["Ni", "4j", 0, 0.3904, 0.5], ["Si", "4i", 0, 0.4425, 0], ["Si", "4j", 0, 0.0571, 0.5], ["Si", "4j", 0, 0.2816, 0.5]]}}, "notes_on_the_results": {"notes": ["The relaxed crystal is itself among the listed phases, one built by analogy with a form of U₂Ni₃Si₆.", "No lower state came from starting with parallel or opposed spins."]}, "run_times": {"relaxation_and_ground_state": ["The learned potential PET-OMat, first guess at the structure, which DFT may not use (11 atoms): 7 s on 4 vCPUs (Intel Xeon).", "r²SCAN single point, 8 runs (11 atoms): from 13 s (270 k-points, light settings) to 25 s (243 k-points, spin-polarised, light settings) on 4 vCPUs (AMD EPYC), summing to 2.5 min.", "r²SCAN single point, 5 runs: from 13 s (11 atoms, 560 k-points) to 24 s (22 atoms, 100 k-points, spin-polarised, light settings) on 16 vCPUs (AMD EPYC), summing to 96 s.", "r²SCAN relaxation, 2 runs (11 atoms): 12 s (243 k-points, 6 steps) and 16 s (560 k-points, 3 steps) on 16 vCPUs (AMD EPYC).", "r²SCAN single point with band energies (11 atoms, 240 k-points, bands at 254 k-points): 16 s on 16 vCPUs (AMD EPYC).", "Together these used 48 vCPU-minutes."]}}